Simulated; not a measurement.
{"formula": "Cs2SnSe3", "space_group": "C2/m", "property": "orbital make-up of the electronic states", "method": {"name": "r²SCAN+rVV10, with Löwdin's projections of the states", "program": "our DFT code", "known_error": "In our tests on 61 crystals, our DFT code and VASP agreed within 0.05 eV on a centre and 1 point on a share nine times in ten, but another choice of orbitals often changes a share by 10 to 60% of itself, and typically moves a centre by 0.1 eV, or by 0.3 for an early metal's d and 0.7 for a metal's p."}, "notes": ["Our DFT code projects the states on free atoms' orbitals, made orthogonal by Löwdin's method, and our own script averages over energy, so counts and shares are approximate.", "A shell's centre is the mean energy of the middle 80% of its filled states, over all its element's atoms, and its marks are the means around their 10% and 90% points. Its count includes its share of the bonds, so a formally empty shell has one too.", "Energies are from the valence-band top, and states are counted down to −17 eV. A shell may have gaps between its marks, so its centre is a mean and needn't be a level. Weight in a distant band can pull a mark far out, and the centre too.", "The shares of the highest filled and the lowest empty state are means over any states that are degenerate with them. Those within 0.3 eV can differ, since a flatter band nearby can outweigh that state.", "The rest of the states lies in shells that aren't named, such as most elements' outer s, or in no orbital, as between the atoms. At the lowest empty state it is so large that the named shells are a poor description. Most metals' empty p shells aren't projected on, so their neighbours' counts and shares take in part of that weight.", "The empty d shell of Cs isn't projected on, so the other atoms' shares take in part of that weight.", "These states are calculated without spin–orbit coupling, which would split Cs 5p, Se 4p and Sn 5p.", "The remaining notes are on the crystal's structure and ground state.", "The gap in r²SCAN+rVV10 is typically 20 to 30% too narrow, by our tests."], "values": {"filled_shells": {"Cs 5p": {"electrons_per_atom": 6.0, "centre_eV": -7.6, "lower_mark_eV": -7.8, "upper_mark_eV": -7.5}, "Sn 5s": {"electrons_per_atom": 1.2, "centre_eV": -7.47, "lower_mark_eV": -12.8, "upper_mark_eV": -5.8}, "Sn 5p": {"electrons_per_atom": 2.1, "centre_eV": null, "lower_mark_eV": null, "upper_mark_eV": -1.8}, "Se 4p": {"electrons_per_atom": 4.8, "centre_eV": -1.13, "lower_mark_eV": -3.9, "upper_mark_eV": -0.2}}, "shares_within_0.3_eV_of_the_valence_band_top_percent": {"Se 4p": 96, "the rest": 3}, "shares_within_0.3_eV_of_the_conduction_band_bottom_percent": {"Se 4p": 49, "Sn 5s": 31, "Sn 5p": 5, "the rest": 14}, "shares_of_the_highest_filled_state_percent": {"Se 4p": 98, "the rest": 2}, "shares_of_the_lowest_empty_state_percent": {"Se 4p": 37, "Sn 5s": 19, "the rest": 44}}, "structure": {"cell": {"a": 14.515, "b": 7.469, "c": 10.479, "beta": 123.91}, "sites": [["Cs", "4i", 0.0863, 0, 0.3662], ["Cs", "4i", 0.3054, 0, 0.1792], ["Sn", "4i", 0.3794, 0, 0.8106], ["Se", "4g", 0, 0.2424, 0], ["Se", "4i", 0.1948, 0, 0.7707], ["Se", "4i", 0.3901, 0, 0.5834]], "relaxed_in": "r²SCAN+rVV10", "starting_structure": "a measured one from the Crystallography Open Database"}, "ground_state": {"method": "r²SCAN+rVV10", "program": "our DFT code", "energy_above_hull_meV_per_atom": 0, "magnetic_order": "none"}, "notes_on_the_results": {"notes": ["Part of Sn 5p lies far down, among the s bands, which pull its lower mark down to −11.8 eV, and can pull its centre too, which comes out at −4.51 eV, so neither is given as a value.", "The highest energy at which Cs 5p holds most of the states is −7.41 eV, and the next band begins 1.10 eV above that."]}, "run_times": {"this_property": ["Our DFT code, r²SCAN+rVV10 single point with density of states (12 atoms, 4×4×4 k-mesh, 9×9×9 k-mesh for the density of states): 63 s on 16 vCPUs (AMD EPYC)."]}}